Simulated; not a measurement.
{"formula": "C3H10I3NO3Pb", "space_group": "C2", "property": "effective masses", "method": {"name": "r²SCAN+rVV10 without spin–orbit coupling or phonons, as the bare bands' conductivity masses, averaged over each edge's carriers at 300 K", "program": "The DFT code and BoltzTraP2 26.3.1", "known_error": "Without spin–orbit coupling, masses in compounds of Tl, Pb, Bi, Po or At can be far off, and in our tests on two lead chalcogenides were about four times the measured ones or more."}, "notes": ["The layers lie in the bc plane.", "A carrier's mass is the harmonic mean over directions.", "The distance to the next band is the least at one k-point, among the states within 0.1 eV of the edge.", "Spin–orbit coupling on its heavy atoms can change the masses markedly.", "Values are capped at 50 mₑ. A heavier mass is only rough, and the interpolation's noise can make it far too light.", "Coordinates of k are in the reciprocal axes of the conventional cell.", "The remaining notes are on the crystal's structure and ground state.", "The gap in r²SCAN+rVV10 is typically 20 to 30% too narrow, by our tests.", "With spin–orbit coupling a gap in r²SCAN+rVV10 is usually too narrow, so it needn't be nearer the real one than the gap without."], "values": {"electron_mass_mₑ": 0.28, "electron_masses_by_direction_mₑ": {"along b": 0.096, "along c": 3.8, "normal to the bc plane": "over 50"}, "electron_mass_within_layers_mₑ": 0.19, "electron_density_of_states_mass_mₑ": 1.6, "effective_density_of_conduction_states_at_300_K_per_cm3": 5.2e+19, "conduction_bottom_at": "zone-boundary point k = (0.5, 0.5, 0)", "distance_to_the_next_conduction_band_eV": 0.06, "hole_mass_mₑ": 0.89, "hole_masses_by_direction_mₑ": {"along b": 0.38, "along c": 1.3, "normal to the bc plane": "over 50"}, "hole_mass_within_layers_mₑ": 0.59, "hole_density_of_states_mass_mₑ": 2.7, "effective_density_of_valence_states_at_300_K_per_cm3": 1.1e+20, "valence_top_at": "near k = (0.08, 0.5, −0.36)", "distance_to_the_next_valence_band_eV": 0.03}, "structure": {"cell": {"a": 22.122, "b": 6.464, "c": 8.934, "beta": 93.22}, "sites": [["N", "4c", 0.1609, -0.0053, 0.0707], ["H", "4c", 0.1063, 0.9527, 0.7261], ["H", "4c", 0.1235, 0.905, 0.086], ["H", "4c", 0.14, 0.1467, 0.6778], ["H", "4c", 0.147, 0.1217, 0.0086], ["H", "4c", 0.1551, 0.134, 0.2813], ["H", "4c", 0.1781, 0.7607, 0.3227], ["H", "4c", 0.1909, 0.9101, 0.0088], ["H", "4c", 0.2017, 0.8848, 0.7072], ["H", "4c", 0.2361, 0.9154, 0.4092], ["H", "4c", 0.2519, 0.2904, 0.7636], ["Pb", "4c", 0.0048, 0.4667, 0.2578], ["C", "4c", 0.1896, 0.0576, 0.2178], ["C", "4c", 0.2147, 0.8686, 0.3018], ["C", "4c", 0.239, 0.212, 0.1889], ["O", "4c", 0.1454, 0.0215, 0.7381], ["O", "4c", 0.2382, 0.7957, 0.6874], ["O", "4c", 0.245, 0.7459, 0.9374], ["I", "4c", 0.0146, 0.9663, 0.2548], ["I", "4c", 0.1014, 0.4905, 1.0033], ["I", "4c", 0.1079, 0.4728, 0.5259]], "relaxed_in": "r²SCAN+rVV10", "starting_structure": "a measured one from the Crystallography Open Database"}, "ground_state": {"method": "r²SCAN+rVV10", "program": "dft", "energy_above_hull_meV_per_atom": 78, "magnetic_order": "none"}, "notes_on_the_results": {"notes": ["Electrons, whose edge lies at the zone-boundary point k = (0.5, 0.5, 0): 0.096 mₑ along b, 3.80 along c and over 38000 normal to the bc plane, with a harmonic mean of 0.28. Within the layers the mass runs from 0.096 mₑ along b to 3.80 along c, with a harmonic mean of 0.19. Their density-of-states mass, with all bands and valleys, is 1.62 mₑ. At the edge's own wavevector, the next band lies 0.13 eV higher. Among the states within 0.1 eV of the edge, that vertical distance falls to about 0.06 eV.", "Holes, whose edge lies at a point near k = (0.08, 0.5, −0.36): 0.38 mₑ along b, 1.27 along c and over 1700 normal to the bc plane, with a harmonic mean of 0.89. Within the layers the mass runs from 0.38 mₑ along b to 1.27 along c, with a harmonic mean of 0.59. Their density-of-states mass, with all bands and valleys, is 2.72 mₑ. At the edge's own wavevector, the next band lies 0.14 eV lower. Among the states within 0.1 eV of the edge, that vertical distance falls to about 0.03 eV."]}, "run_times": {"this_property": ["r²SCAN+rVV10 single point with band energies, 7 runs (42 atoms, 16 k-points): from 10 s (bands at 2 k-points) to 2.2 min (bands at 320 k-points) on 16 vCPUs (AMD EPYC), summing to 9.7 min.", "BoltzTraP2, band interpolation and Boltzmann transport (42 atoms, 5 bands, 702 irreducible k-points): 23 s on 4 vCPUs (AMD EPYC).", "Together these used 2.6 vCPU-hours."]}}